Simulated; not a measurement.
{"step": "Ru(CO)2* → Ru(CO)* + CO*", "face": "Ru(10-11)", "about": "Part of a network of reactions for the thermal atomic layer deposition of Ru on itself. The slab was cut from the crystal at rev-vdW-DF2's lattice (a = 2.711, c = 4.276 Å), and is 6.5 Å thick, with its lowest 50% of atoms held. In rev-vdW-DF2 its surface energy is 10% above that of the lowest face that was tried, (0001). In rev-vdW-DF2's tests of this slab with Cl, CO and an adatom, a finer k-mesh than the energies' moved an energy of adsorption by up to 0.02 eV (1.0%), a wider cell (where the site was the same) by 0.008 eV (0.4%), and more held layers by 0.09 eV (4.8%), where the percentages are of those energies' mean size.", "method": "Plane-wave PAW DFT in our DFT code. rev-vdW-DF2 made the structures and vibrations, from starts that learned potentials proposed, and r²SCAN+rVV10, optB88-vdW and RPBE are single points on those structures. optB88-vdW is close kin to rev-vdW-DF2, so their agreement shows little, and RPBE has no dispersion, so it binds large fragments too weakly. A star marks what is adsorbed. Each fragment is alone in its cell on a clean face, where a film that grows is crowded and rough. Energies are electronic, with no zero-point energy unless they say so. The slab is Ru56, with its lowest 28 atoms held, in a cell of 0.93 nm² by 22.5 Å, with a dipole correction. Its k-mesh is 2×2 shifted for structures and 3×3 for energies, which are extrapolated from a Gaussian smearing of 0.2 eV. Each energy had a search for lower electronic states. rev-vdW-DF2's also tested for a magnet, and the other methods have spin only where it found one. Wavenumbers are with the slab held still, so by the reduced mass the stretch of a bond to one of its atoms is too low, by up to about half where that atom is much the lighter. Reactants and products are each at their lowest found, and apart, from runs that aren't among those timed here. Atoms count as bonded within 1.22 times the sum of their covalent radii plus 0.1 Å, and hollows of different stacking aren't told apart.", "search": "The learned potential PET-MAD began 18 scans and 40 guesses with the bonds half made, and refined the lowest, which it also tried at 24 other places. Another learned potential climbed from 32 copies of the lowest tops. DFT tried 3 of the lowest paths, and a lower one may exist. Moves between sites and conformers are taken to be faster than the step. One calculator jumped between all these structures, which is the likely cause of any warning on its trajectory's energy.", "known_errors": ["Against 15 barriers of small molecules on Ru, Rh, Ir and NiAl, derived from measurements (three are those of functionals that match molecular beams, one of them RPBE), the mean absolute error was 0.41 eV (46% of the mean size) in rev-vdW-DF2, 0.50 (55%) in r²SCAN+rVV10, 0.35 (39%) in optB88-vdW and 0.16 (18%) in RPBE. On average rev-vdW-DF2 put the 7 from the gas 0.56 eV (77%) too low, the 5 splittings on the surface 0.29 eV (31%) too low and the 3 recombinations 0.28 eV (22%) too high. In rev-vdW-DF2, 29 differences between them of over 0.2 eV (0.87 on average) were 58% off, and 86% had the right sign. So rev-vdW-DF2 missed our pass mark (0.2 eV and 25%, with differences under 50% off and 85% right in sign). RPBE met it. Trends between faces are barely tested. No measured case had a halogen, a precursor or a large ligand, or was on Mo or a silicide.", "In all 26 whole reactions that were checked against tabulated enthalpies (of metal halides, carbonyls and RuO₄), all four methods put the way from the gaseous precursor to the film too far uphill, by a mean 1.6 to 1.9 eV a molecule (47% to 57% of the mean size). Their spread doesn't show this error, and how it's shared among the steps is unknown.", "A random 162 steps were searched again on PET-MAD alone, about three times as hard and from another seed. In rev-vdW-DF2 its top was over 0.1 eV lower (about 14% of a typical barrier) in 24, and that much higher in 11. Only 10 of the lower ones were converged saddles that lead to the products, and those were at most 0.5 eV lower.", "As a test of the program alone, VASP made r²SCAN+rVV10 single points on the same structures for 1099 steps of smaller fragments without spin. Its barriers differed from our DFT code's by a mean 0.004 eV (0.6% of their mean size), and by at most 0.03."], "outcome": "The top is a saddle that was converged on DFT's forces, with a negative curvature along its mode. DFT relaxations from its two sides gave the structures before and after it. Those could stop at 0.05 eV/Å, so either may be a shelf and no true minimum.", "top_above_the_reactants_eV": {"rev-vdW-DF2": 0.39, "r²SCAN+rVV10": 0.43, "optB88-vdW": 0.31, "RPBE": 0.25, "range": "0.18 eV, 52% of their mean size (0.12 eV without RPBE)"}, "reaction_energy_eV": {"rev-vdW-DF2": -0.04, "r²SCAN+rVV10": 0.04, "optB88-vdW": -0.06, "RPBE": -0.16, "range": "0.20 eV, of values near zero (0.10 eV without RPBE)", "signs": "differ"}, "rates": {"about": "By transition-state theory, at kT/h over the highest in free energy of the top and the two sides, with no tunnelling, diffusion or count of equivalent paths. Where two fragments meet, a constant is per site, and is to be multiplied by both coverages. The adsorbate's atoms vibrate harmonically on a rigid slab, with imaginary modes and those under 50 cm⁻¹ raised to that, which understates the entropy of what is loosely bound.", "°C": [200, 300, 400], "forward": {"rev-vdW-DF2_zero_point_change_to_the_top_eV": 0.0, "rev-vdW-DF2_prefactor_over_the_top_at_300_°C_per_s": "1.8e+13", "log10_rate_constant_per_s": {"rev-vdW-DF2": [9.2, 9.9, 10.4], "r²SCAN+rVV10": [8.7, 9.5, 10.1], "optB88-vdW": [9.9, 10.5, 11.0], "RPBE": [10.6, 11.1, 11.5], "range": [1.9, 1.6, 1.4], "range_without_RPBE": [1.2, 1.0, 0.9]}}, "backward": {"rev-vdW-DF2_zero_point_change_to_the_top_eV": 0.02, "rev-vdW-DF2_prefactor_over_the_top_at_300_°C_per_s": "3.5e+12", "log10_rate_constant_per_s": {"rev-vdW-DF2": [7.8, 8.6, 9.2], "r²SCAN+rVV10": [8.3, 9.0, 9.5], "optB88-vdW": [8.4, 9.1, 9.6], "RPBE": [8.0, 8.8, 9.3], "range": [0.6, 0.5, 0.4], "range_without_RPBE": [0.6, 0.5, 0.4]}}}, "in_rev-vdW-DF2": {"apart": {"Ru(CO)2*": "Ru to 4 Ru; C to 3 Ru (×2); O to 1 Ru", "Ru(CO)*": "Ru to 4 Ru; C to 3 Ru", "CO*": "C to 4 Ru"}, "along_the_path": {"before": {"eV_against_the_top_on_the_structures_mesh": -0.38, "parting_Ru1–C2_Å": 2.4, "bonded": "Ru to 4 Ru; C to 3 Ru (×2); O to 1 Ru"}, "top": {"eV_against_the_top_on_the_structures_mesh": 0.0, "parting_Ru1–C2_Å": 3.05, "bonded": "Ru to 4 Ru; C to 1 Ru; C to 3 Ru; O to 1 Ru"}, "after": {"eV_against_the_top_on_the_structures_mesh": -0.05, "parting_Ru1–C2_Å": 3.6, "bonded": "Ru to 4 Ru; C to 1 Ru; C to 3 Ru; O to 1 Ru"}}, "at_the_top": {"bonds_to_the_slab_Å": {"Ru1–Ru(s)": [2.46, 2.46, 2.69, 2.69], "C2–Ru(s)": [1.88], "C4–Ru(s)": [2.19, 2.19, 2.23], "O5–Ru(s)": [2.26]}, "own_bonds_Å": {"C2–O3": 1.17, "Ru1–C4": 1.97, "C4–O5": 1.25}, "bader_charge_e": -0.77, "bader_charges_e": {"Ru1": 0.22, "C2": 0.79, "O3": -1.12, "C4": 0.39, "O5": -1.05}, "work_function_eV": {"clean": 5.2, "with_it": 5.24}, "d_band_centre_of_the_bonded_atoms_when_clean_eV": -1.38, "largest_move_of_a_slab_atom_Å": 0.17, "wavenumbers_cm-1": "81i 47 102 119 140 167 188 258 330 343 350 436 488 1429 1852", "structure_Å": "Ru1 0.00 0.00 1.60; C2 -3.05 0.01 1.66; O3 -2.84 0.02 2.81; C4 1.96 0.00 1.40; O5 2.94 0.00 2.17; Ru(s) 1.42 1.38 -0.22; Ru(s) 1.42 -1.37 -0.22; Ru(s) -1.18 1.51 0.05; Ru(s) -1.18 -1.51 0.05; Ru(s) -3.39 0.00 -0.19; Ru(s) 3.73 0.00 0.05"}}, "run_times": ["a search for a fragment's poses with the learned potential PET-MAD (61 atoms): 565 s on 16 vCPUs (AMD EPYC).", "a search for a step's saddles with the learned potential PET-MAD (61 atoms): 987 s on 16 vCPUs (Intel Xeon).", "rev-vdW-DF2 search for a saddle and its ends in our DFT code, with the learned potential PET-MAD choosing the steps, 2 runs (61 atoms): 279 to 385 s each on 16 vCPUs (AMD EPYC).", "rev-vdW-DF2 relaxation of a slab in our DFT code (56 atoms): 27 s on 16 vCPUs (AMD EPYC).", "rev-vdW-DF2 single point on a slab in our DFT code, with a search for lower electronic states, 3 runs (56 to 61 atoms): 19 to 218 s each on 16 vCPUs (AMD EPYC).", "r²SCAN+rVV10 single point on a slab in our DFT code, with a search for lower electronic states, 2 runs (56 to 61 atoms): 134 to 170 s each on 16 vCPUs (AMD EPYC).", "optB88-vdW single point on a slab in our DFT code, with a search for lower electronic states, 2 runs (56 to 61 atoms): 41 to 45 s each on 16 vCPUs (AMD EPYC).", "RPBE single point on a slab in our DFT code, with a search for lower electronic states, 2 runs (56 to 61 atoms): 65 to 91 s each on 16 vCPUs (Intel Xeon).", "searches for saddles and their ends with a learned potential, and not DFT (61 atoms): 25 s on one shared H100.", "rev-vdW-DF2 force constants of an adsorbate by finite differences in our DFT code (61 atoms): 766 s on 16 vCPUs (Intel Xeon)."]}